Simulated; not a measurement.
{"formula": "CdC6O4Cl2·3H2O", "space_group": "C2/c", "property": "surface energy and band edges", "of": {"face": "(0 1 0)", "termination": "2 H, with half a plane of O4H4 at 0.99 Å and 2 Cl at 2.45 Å beneath it as cut"}, "method": {"name": "r²SCAN+rVV10 on a slab, with HSE06 for the band edges that are marked so", "program": "dft", "known_error": "In our tests on ten faces, ionisation energies were on average 0.4 eV off in HSE06 and 0.8 in r²SCAN, and up to 1.1 and 1.7 too low (MgO), and seven faces' affinities 0.3 and 0.4 eV off on average, and up to 0.9 and 1.2; the surface energy is untested."}, "notes": ["Layers, chains or molecules can stay where the learned potential left them, with forces under the limit, so the outer atoms' moves are unsure.", "The cut isn't flat, but goes round some atoms.", "The cut breaks only hydrogen bonds, 6.0 H···O (1.78 Å) per nm², for the two new faces together.", "The slab is bare and stoichiometric. A learned potential (PET-OMat) chose its cut and starting positions, from which r²SCAN+rVV10 relaxed it, with its middle held. A reconstruction may have been missed.", "The remaining notes are on the crystal's structure and ground state.", "The gap of an oxide of Zn, Cd, In or tetravalent Sn in r²SCAN+rVV10 is often half the real one."], "caution": "Some of these results are doubtful; see the notes after them.", "values": {"surface_energy_J_per_m2": 0.27, "ionisation_energy_eV": 5.48, "electron_affinity_eV": 4.12, "ionisation_energy_hse06_eV": 5.92, "electron_affinity_hse06_eV": 3.81, "gap_at_face_eV": 1.37, "tensile_surface_stress_averaged_over_directions_N_per_m": -0.1, "outer_atoms_move_out_from_slab_middle_A": {"H": -0.64}}, "structure": {"cell": {"a": 4.727, "b": 14.462, "c": 14.026, "beta": 91.37}, "sites": [["Cd", "4e", 0, 0.1089, 0.25], ["H", "8f", 0.1244, 0.2004, 0.7896], ["H", "8f", 0.1015, 0.4981, 0.8552], ["H", "8f", 0.1839, 0.0706, 0.6929], ["C", "8f", 0.0369, 0.3197, 0.4813], ["C", "8f", 0.0624, 0.2462, 0.4178], ["C", "8f", 0.2006, 0.325, 0.5655], ["O", "4e", 0, 0.8386, 0.25], ["O", "8f", 0.0995, 0.2331, 0.1533], ["O", "8f", 0.1644, 0.3837, 0.6298], ["O", "8f", 0.2155, -0.0065, 0.173], ["Cl", "8f", 0.2239, 0.4014, 0.0405]], "relaxed_in": "r²SCAN+rVV10", "starting_structure": "a measured one from the Crystallography Open Database", "slab": {"atoms": 132, "thickness_A": 21.7, "surface_cell": {"a": 4.73, "b": 14.69, "gamma": 107.4}}}, "ground_state": {"method": "r²SCAN+rVV10", "program": "dft", "energy_above_hull_meV_per_atom": 218, "magnetic_order": "none"}, "notes_on_the_results": {"notes": ["Relaxing moves H atoms by up to 1.4 Å, so the values are of a face that has rearranged, and may no longer end as it was cut.", "Another cut of this face, which the learned potential puts about as low or lower, wasn't calculated to the end or failed a check.", "The remaining notes are on the crystal's structure and ground state.", "Its volume ends 5% smaller than in the measured structure from which it began. The calculation leaves out thermal and zero-point expansion."]}, "run_times": {"this_property": ["The learned potential PET-OMat, first guess at the structure, which DFT may not use (44 atoms): 11 s on 4 vCPUs (Intel Xeon).", "The learned potential PET-OMat, screening and relaxations of candidate slabs, 7 runs: from 8 s (at most 128 atoms) to 21 min (at most 200 atoms, 10 faces) on 16 vCPUs, summing to 61 min.", "r²SCAN+rVV10 relaxation in a fixed cell, 7 runs (cell with vacuum): from 89 s (88 atoms, 8 k-points, 10 steps) to 7.5 min (176 atoms, 10 k-points, 11 steps) on 16 vCPUs, summing to 19 min.", "r²SCAN+rVV10 single point, 16 runs: from 9 s (44 atoms, 36 k-points) to 17 min (220 atoms, 32 k-points, cell with vacuum) on 16 vCPUs, summing to 33 min.", "r²SCAN+rVV10 single point with band energies, 5 runs: from 8 s (44 atoms, 20 k-points, bands at 1 k-point) to 5.5 min (132 atoms, 10 k-points, bands at 22 k-points, cell with vacuum) on 16 vCPUs (Intel Xeon), summing to 13 min.", "HSE06 single point with band energies (44 atoms, 45 k-points, bands at 4 k-points): 89 s on 32 vCPUs (Intel Xeon).", "HSE06 single point, 2 runs (cell with vacuum): 3.0 min (132 atoms, 4 k-points) and 3.0 min (88 atoms, 3 k-points) on 16 vCPUs.", "Together these used 36 vCPU-hours.", "These runs were for 5 cuts of its faces together."]}}